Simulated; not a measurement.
{"material": "amorphous C₃₇Si₃₂N₃₁ at 2.604 g/cm³", "nominal_atomic_percent": {"C": 37.0, "N": 31.0, "Si": 32.0}, "how_its_cells_were_made": "Learned potentials (NEPs) cooled 6 melts of about 100 atoms (starting temperature 3900 to 4600 K) at 8.6 to 10 K/ps, at the stated density. Of several coolings of each, the amorphous one of lowest energy was annealed by the learned potential PET-MAD. The amorphous ones were 6 from NEP89. VASP, in r²SCAN+rVV10 without spin, then relaxed each glass's atoms at 0 K. Springs hindered gas molecules from forming while it was hot. The density is an input. So fast a quench leaves far more dangling bonds than a real film has, and the composition may really crystallise or unmix.", "cell": "Number 1 of 6. One cell's values scatter about the glass's.", "atoms_in_the_cell": {"C": 36, "N": 30, "Si": 31}, "structure": {"method": "A learned potential's quench, last relaxed in r²SCAN+rVV10 by our DFT code.", "cubic_cell_side_angstrom": 10.319, "positions_angstrom": {"C": [[9.48, 4.31, 5.65], [5.32, 0.55, 4.49], [5.97, 1.5, 6.56], [10.02, 3.2, 9.0], [8.1, 1.8, 6.95], [5.87, 8.85, 3.43], [2.25, 4.42, 2.67], [7.09, 0.49, 6.85], [3.24, 9.7, 0.75], [3.39, 7.63, 1.95], [3.96, 8.93, 1.7], [3.22, 0.47, 3.58], [1.27, 3.78, 1.94], [5.95, 9.58, 4.81], [7.94, 6.17, 9.0], [2.85, 5.34, 1.82], [9.32, 5.69, 2.18], [0.1, 4.1, 6.78], [2.23, 0.09, 4.2], [7.32, 9.85, 5.47], [0.36, 2.74, 2.21], [8.73, 1.98, 5.68], [1.96, 7.76, 1.83], [1.01, 2.37, 9.09], [5.41, 1.67, 5.29], [4.95, 9.46, 2.63], [3.75, 6.35, 2.34], [8.59, 5.16, 8.06], [1.3, 7.6, 3.04], [1.26, 4.21, 0.59], [0.4, 3.14, 10.28], [9.69, 4.31, 8.07], [4.63, 0.53, 3.17], [10.04, 2.34, 1.07], [9.26, 3.06, 5.02], [2.26, 5.25, 0.48]], "N": [[8.16, 8.74, 8.78], [5.19, 1.92, 0.58], [6.38, 5.99, 3.34], [6.03, 7.87, 7.3], [6.6, 4.28, 5.95], [3.78, 8.68, 7.46], [8.5, 4.85, 2.18], [5.58, 9.77, 9.39], [4.82, 6.77, 9.56], [8.3, 7.05, 6.15], [7.18, 7.38, 0.97], [6.13, 4.7, 0.73], [4.25, 4.5, 4.53], [1.31, 0.83, 6.82], [3.3, 1.22, 8.88], [2.38, 6.29, 8.05], [9.92, 8.25, 0.78], [1.91, 5.6, 5.28], [4.05, 7.3, 4.94], [6.8, 3.19, 8.87], [1.62, 8.25, 6.06], [1.61, 2.78, 4.76], [1.45, 9.13, 8.9], [4.08, 4.01, 9.26], [2.65, 3.54, 7.09], [8.12, 0.95, 9.68], [8.52, 7.91, 3.42], [6.18, 3.2, 3.06], [9.85, 9.55, 5.19], [7.45, 0.95, 2.16]], "Si": [[1.14, 9.86, 5.59], [8.54, 7.72, 10.15], [2.9, 2.89, 8.65], [8.53, 1.28, 0.98], [2.22, 8.04, 7.67], [1.46, 8.82, 0.35], [1.8, 5.08, 6.91], [8.1, 5.3, 6.22], [2.23, 7.21, 4.79], [5.91, 1.68, 2.17], [6.4, 6.2, 10.21], [4.87, 8.33, 6.08], [6.97, 7.54, 2.71], [7.16, 10.14, 8.73], [1.66, 0.59, 8.52], [8.85, 0.55, 4.57], [9.89, 7.57, 2.42], [4.99, 8.29, 8.63], [4.34, 0.54, 10.08], [5.57, 3.45, 4.7], [3.42, 5.68, 9.4], [0.16, 2.22, 3.9], [7.63, 7.5, 7.7], [6.64, 3.07, 7.18], [4.7, 6.06, 3.88], [6.71, 4.62, 2.33], [5.52, 3.41, 10.04], [8.38, 2.35, 8.71], [2.53, 4.21, 4.4], [1.3, 2.58, 6.43], [8.55, 8.43, 5.14]]}}, "density": {"method": "It's an input.", "g_per_cm3": 2.6}, "pressure": {"method": "The static pressure at that density, in r²SCAN+rVV10 by our DFT code.", "known_error": "It was within 1.5 GPa of VASP's in 19 films. It depends on the quench, and isn't a prediction of a deposited film's stress.", "gpa": -3.7}, "thermal_conductivity": {"method": "Calculated by the harmonic theory of Allen and Feldman, in r²SCAN+rVV10 without spin, by our plane-wave PAW DFT code. That relaxed the cell's atoms again at its volume, to 0.003 eV/Å, and found its force constants by perturbation theory, at 500 eV and the k-point (¼, ¼, ¼). They were interpolated to 4×4×4 wavevectors. The long-ranged forces of the Born charges are left out in this cell, where the filled and empty levels at that k-point, which may be a defect's, lie within 0.5 eV, and the levels there are smeared by 0.05 eV. A mode's diffusivity sums its couplings to the others by the heat flux, and we gave that sum's delta function a Gaussian's standard deviation of 2 meV, which is four spacings of the lower half of the modes. The modes have Bose–Einstein statistics, and the structure is frozen at every temperature. Anharmonicity, the long free paths of sound waves, any electrons' heat and a film's interfaces are left out.", "known_error": "It failed its check, and can read far too low. For 17 films of silicon nitride, silicon and carbon at room temperature, it gave a median 0.7 of the measured value, and 0.4 to 1.0 for eight in ten. It told them apart no better than one constant does. Hydrogenated silicon came out at a third of the measured value, and a bulk diamond-like carbon at under a tenth. Three carbon films read 0.8 to 1.5 at room temperature, and 0.4 to 0.9 at 100 K.", "cautions": ["Some of these results are doubtful; see the notes after them."], "at_300_k_w_per_m_k": 1.2, "along_x_y_and_z_at_300_k_w_per_m_k": [1.11, 1.22, 1.28], "by_temperature_w_per_m_k": {"100 K": 0.455, "150 K": 0.731, "200 K": 0.941, "250 K": 1.09, "300 K": 1.2, "400 K": 1.35, "500 K": 1.43, "600 K": 1.48}, "notes_on_the_results": {"cautions": ["In this cell, halving or doubling the Gaussian changes the value at 100 K by 18%."]}}, "run_times": ["r²SCAN+rVV10 relaxation, perturbation theory and Allen–Feldman sums in our DFT code (97 atoms): 407 s on 16 vCPUs (AMD EPYC)."]}